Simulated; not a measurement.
{"formula": "FeNbMoO6", "space_group": "P4_2nm", "property": "magnetic ordering temperature, exchange couplings and magnons", "method": {"name": "r²SCAN+U (U = 2.5 eV on Fe and 2.7 eV on Mo) fit to collinear orders' energies, with a classical Monte Carlo", "program": "The DFT code and UppASD 6.0.2", "known_error": "On oxides and fluorides with a U it was mostly too low, and came within a quarter of the measured ordering temperature for 7 of 9 in our first test but only 1 of 11 in a second, where it gave 0.1 to 2 times the measured one, and it was far too high for a ferromagnetic iodide."}, "notes": ["The couplings are from the energies of collinear orders, with the relaxed crystal held. 21 runs were made, in cells of up to 36 atoms. The k-meshes have 54 to 100 points.", "The magnons are from linear spin-wave theory without anisotropy.", "The Curie–Weiss temperature is much rougher than an ordering temperature, and can have the wrong sign where couplings compete.", "A coupling's neighbours are the number of such pairs that an atom of its first site has, on average.", "With a U the couplings and magnons may still be too strong. Classical spins order too low, which can hide that in the temperature.", "The remaining notes are on the crystal's structure and ground state.", "The gap in r²SCAN+U may be too narrow, but a U on Mo or W can also open a gap in a crystal that is really a metal.", "r²SCAN+U can choose the wrong magnetic order, or give one to a crystal that really has none."], "values": {"neel_temperature_K": 86, "mean_field_temperature_K": 148, "curie_weiss_temperature_K": -16, "model_keeps_the_order": true, "magnon_bandwidth_meV": 83, "fastest_magnon_speed_km_per_s": 5.9, "slowest_magnon_speed_km_per_s": 3.6, "mean_spins_with_what_they_induce_μB": {"Fe": 4.0, "Mo": 1.0}, "chief_couplings": [{"pair": "Fe–Mo", "distance_Å": 3.13, "neighbours": 1, "spins": "parallel", "J_meV": 3.0}, {"pair": "Fe–Mo", "distance_Å": 3.65, "neighbours": 2, "spins": "opposed", "J_meV": -12.2}, {"pair": "Fe–Mo", "distance_Å": 3.65, "neighbours": 2, "spins": "parallel", "J_meV": 6.7}, {"pair": "Fe–Mo", "distance_Å": 5.64, "neighbours": 4, "spins": "opposed", "J_meV": 0.3}, {"pair": "Fe–Mo", "distance_Å": 6.23, "neighbours": 1, "spins": "opposed", "J_meV": 0.08}, {"pair": "Fe–Mo", "distance_Å": 7.33, "neighbours": 2, "spins": "parallel", "J_meV": -0.03}, {"pair": "Fe–Fe", "distance_Å": 4.68, "neighbours": 4, "spins": "opposed", "J_meV": 0.14}, {"pair": "Fe–Fe", "distance_Å": 5.73, "neighbours": 4, "spins": "parallel", "J_meV": 0.22}, {"pair": "Fe–Fe", "distance_Å": 5.73, "neighbours": 4, "spins": "opposed", "J_meV": 0.08}, {"pair": "Fe–Fe", "distance_Å": 6.62, "neighbours": 2, "spins": "parallel", "J_meV": -1.4}, {"pair": "Mo–Mo", "distance_Å": 4.68, "neighbours": 4, "spins": "opposed", "J_meV": 0.49}, {"pair": "Mo–Mo", "distance_Å": 5.73, "neighbours": 4, "spins": "opposed", "J_meV": -0.26}, {"pair": "Mo–Mo", "distance_Å": 5.73, "neighbours": 4, "spins": "parallel", "J_meV": 0.21}, {"pair": "Mo–Mo", "distance_Å": 6.62, "neighbours": 2, "spins": "parallel", "J_meV": 0.2}]}, "structure": {"cell": {"a": 4.683, "c": 9.362}, "sites": [["Fe", "2a", 0, 0, 0], ["Nb", "2a", 0, 0, 0.3382], ["Mo", "2a", 0, 0, 0.6652], ["O", "4c", 0.1934, 0.1934, 0.497], ["O", "4c", 0.2077, 0.2077, 0.8201], ["O", "4c", 0.2151, 0.2151, 0.1766]], "relaxed_in": "r²SCAN+U (U = 2.5 eV on Fe and 2.7 eV on Mo)", "starting_structure": "a calculated one from the Alexandria database"}, "ground_state": {"method": "r²SCAN+U", "program": "dft", "energy_above_hull_meV_per_atom": 56, "magnetic_order": "antiferromagnetic"}, "notes_on_the_results": {"notes": ["They are fitted to E = −Σ J e·e over pairs of unit vectors, so a positive J favours parallel spins. There are 14 couplings, out to 7.3 Å, which take in those of longer bonds. The fit has no separate term for 3 bonds within that reach, the shortest at 6.62 Å, so their couplings are either missing or taken in by others. The fit misses the energies by 0.02 meV per spin, where those energies span 39 meV per spin.", "All of one atom's couplings add up to: Fe +36.6, Mo +39.7 meV. In such a sum each counts as positive where it favours this order. In the model, parallel spins lie 22 meV per spin above this order, with the structure held.", "In the model this order is stable against every small turn, so no spiral, canting or other order lies lower.", "With the same couplings, quantum spins that all had one S would have mean-field and Curie–Weiss temperatures (S + 1)/S times as large as these classical ones. But the model's moments differ in size, and if the real spins do too, no such factor holds."]}, "run_times": {"this_property": ["r²SCAN+U single point, 16 runs (36 atoms, spin-polarised): from 23 s to 59 s (both of those: 54 k-points) on 16 vCPUs (AMD EPYC), summing to 9.4 min.", "r²SCAN+U single point, 5 runs (18 atoms, 100 k-points, spin-polarised): 27 to 50 s each on 4 vCPUs (AMD EPYC), summing to 3.2 min.", "UppASD, classical Heisenberg Monte Carlo temperature scan with the model's ground state and spin waves (8 spins and 104 couplings per cell, supercells of some thousands of spins): 25 s on 16 vCPUs (AMD EPYC).", "Together these used 2.8 vCPU-hours."]}}